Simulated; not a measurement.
{"step": "Ir(CH2CHCH2)(CO)3* → Ir(CH2CHCH2)(CO)2* + CO*", "covered_by": "O*, 14 in the cell, or 7.7 a nm²", "face": "Ir(211)", "about": "Part of a network of reactions for the thermal atomic layer deposition of Ir on itself. The slab was cut from the crystal at rev-vdW-DF2's lattice (a = 3.859 Å), and is 8.5 Å thick, with its lowest 50% of atoms held. It has (111) terraces three atoms wide, between (100) steps. In rev-vdW-DF2's tests of this slab with Cl, CO and an adatom, a finer k-mesh than the energies' moved an energy of adsorption by up to 0.008 eV (0.4%), a wider cell (where the site was the same) by 0.009 eV (0.5%), and more held layers by 0.02 eV (1.2%), where the percentages are of those energies' mean size.", "method": "Plane-wave PAW DFT in our DFT code. rev-vdW-DF2 made the structures and vibrations, from starts that learned potentials proposed, and r²SCAN+rVV10, optB88-vdW and RPBE are single points on those structures. optB88-vdW is close kin to rev-vdW-DF2, so their agreement shows little. RPBE has no dispersion, so it binds large fragments too weakly, to the slab and to each other. A star marks what is adsorbed. Energies are electronic, with no zero-point energy unless they say so. PET-MAD ran with D3 dispersion. The slab is Ir120, with its lowest 60 atoms held, in a cell of 1.82 nm² by 25 Å, with a dipole correction. Its k-mesh is 2×2 shifted for structures and 2×2 shifted for energies, which are extrapolated from a Gaussian smearing of 0.2 eV. Each energy had a search for lower electronic states. rev-vdW-DF2's also tested for a magnet, and the other methods have spin only where it found one. In a bond or a structure the slab's atoms are marked (s) and the layer's (l), and z is from the slab's highest atom under the layer alone. Atoms count as bonded within 1.22 times the sum of their covalent radii plus 0.1 Å, and hollows of different stacking aren't told apart. Wavenumbers are with the slab held still, so by the reduced mass the stretch of a bond to one of its atoms is too low, by up to about half where that atom is much the lighter. The layer is held still too, so the stretch of a heavy atom's bond to one of its light atoms can be several times too low. The layer's copies are spectators, and whatever the equation names is added to them. Every structure has that same count, which stay whole on the slab but are arranged anew, and its energy is taken against the layer alone, as its own search arranged it, which needn't be the lowest way. What is added can squeeze the spectators into the rest of a small cell, which can cost more than on a wide face at this coverage. Only a metal atom that is added, bare or in a complex, may bond to spectators, and not if one of its ligands is their like. Any other bond to one counts as another species, and so as another step. Whether such a layer would form, or last at a process's temperature, isn't tested here. Each reactant and product is at its lowest found, in a cell of its own with the whole layer. But Ir(CH2CHCH2)(CO)3* was sought by landing the free molecule, so a lower form may lie behind a barrier. A path may pass through such a form, and the values still count from the given one.", "the_layer_alone_in_rev-vdW-DF2": {"copies_by_their_bonds": {"O to 2 Ir": 10, "O to 3 Ir": 4}}, "search": "The learned potential PET-MAD began 18 scans and 40 guesses with the bonds half made, tried tops in 64 further arrangements of the spectators, and refined the lowest. DFT tried 3 of its lowest paths, and a lower one may exist. Moves between sites, of the spectators too, are taken to be faster than the step.", "known_errors": ["Against 15 barriers of small molecules on Ru, Rh, Ir and NiAl, derived from measurements (three are those of functionals that match molecular beams, one of them RPBE), the mean absolute error was 0.41 eV (46% of the mean size) in rev-vdW-DF2, 0.50 (55%) in r²SCAN+rVV10, 0.35 (39%) in optB88-vdW and 0.16 (18%) in RPBE. On average rev-vdW-DF2 put the 7 from the gas 0.56 eV (77%) too low, the 5 splittings on the surface 0.29 eV (31%) too low and the 3 recombinations 0.28 eV (22%) too high. In rev-vdW-DF2, 29 differences between them of over 0.2 eV (0.87 on average) were 58% off, and 86% had the right sign. So rev-vdW-DF2 missed our pass mark (0.2 eV and 25%, with differences under 50% off and 85% right in sign). RPBE met it. Trends between faces are barely tested. No measured case had a halogen, a precursor or a large ligand, or was on Mo or a silicide.", "In all 26 whole reactions that were checked against tabulated enthalpies (of metal halides, carbonyls and RuO₄), all four methods put the way from the gaseous precursor to the film too far uphill, by a mean 1.6 to 1.9 eV a molecule (47% to 57% of the mean size). Their spread doesn't show this error, and how it's shared among the steps is unknown.", "That check is of clean faces. Among spectators only two values were checked, water's binding among O on Ru and CO's barrier to burning among O on Rh (with 0.44 of a layer, against the measured 0.5), and the mean absolute error was 0.18 eV (20% of the mean size) in rev-vdW-DF2, 0.33 (37%) in r²SCAN+rVV10, 0.18 (21%) in optB88-vdW and 0.27 (30%) in RPBE. These are too few for a pass.", "A lower arrangement may exist. A fragment that is no step's reactant has seldom had such a start.", "Of 161 random states and tops on covered faces, a search twice as long from another seed found one lower by over 0.1 eV for 29 (18%), by 1.12 eV at most, and only a higher one for 25. It found one for 1 of the 2 that had none.", "In 14 random cases with no spin in the narrower cells, VASP's r²SCAN+rVV10 gave the saddles' heights over their two ends within 0.008 eV of this program's on average (1.0% of their mean size), and 0.04 eV at worst."], "outcome": "The top is a saddle that was converged on DFT's forces, with a negative curvature along its mode. DFT relaxations from its two sides gave the structures before and after it. Those could stop at 0.05 eV/Å, so either may be a shelf and no true minimum.", "top_above_the_free_molecule_eV": {"covered": {"rev-vdW-DF2": -2.24, "r²SCAN+rVV10": -3.15, "optB88-vdW": -2.09, "RPBE": 1.01, "range": "4.16 eV, 196% of their mean size (1.06 eV without RPBE)", "signs": "differ, but only by RPBE's"}}, "entrance": "PET-MAD pressed the molecule through the layer onto the slab and lifted it off in several ways, and DFT relaxed only the highest point of the lowest one or two, with the height of its centre held and springs that keep its bonds from stretching far, which can raise it. A point whose layer then moved by over 0.8 Å is passed over, so the easiest way in may be lower. It lay 4.1 Å from the slab, and at -0.36 eV against the free molecule in rev-vdW-DF2. So no clear barrier over the gas was seen, but the potential may hide one further in. The layer moved by up to 0.4 Å in that relaxation, so a point further in may lie higher.", "rates": {"about": "By transition-state theory, at kT/h over the highest in free energy of the top and the two sides, with no tunnelling, diffusion or count of equivalent paths. Where two fragments meet, a constant is per site, and is to be multiplied by both coverages. The adsorbate's atoms vibrate harmonically on a rigid slab, with imaginary modes and those under 50 cm⁻¹ raised to that, which understates the entropy of what is loosely bound. They leave out the layer's own vibrations and the entropy of its arrangements. The products apart have no energy here, so no rise to them is counted.", "°C": [200, 300, 400], "from_the_gas": {"about": "Of an ideal gas that is trapped at every collision, and then either leaves or takes this step, on 15 sites a nm². It assumes a free way to where the path begins, which may be a ready hole in the layer, so the real chance may be orders of magnitude lower.", "collisions_per_site_and_s_at_10_Pa": [4500.0, 4100.0, 3800.0], "log10_chance_per_collision_if_the_way_in_is_free": {"rev-vdW-DF2": [0.0, 0.0, 0.0], "r²SCAN+rVV10": [0.0, 0.0, 0.0], "optB88-vdW": [0.0, 0.0, 0.0], "RPBE": [-18.7, -16.7, -15.2], "range": [18.7, 16.7, 15.2], "range_without_RPBE": [0.0, 0.0, 0.0]}}}, "in_rev-vdW-DF2": {"apart": {"Ir(CH2CHCH2)(CO)3*": "Ir to 4 Ir; C to 1 Ir (×4)"}, "along_the_path": {"before": {"eV_against_the_top_on_the_structures_mesh": -0.05, "parting_Ir1–C14_Å": 2.12, "bonded": "Ir to 4 Ir; C to 1 Ir (×5)"}, "top": {"eV_against_the_top_on_the_structures_mesh": 0.0, "parting_Ir1–C14_Å": 2.28, "bonded": "Ir to 3 Ir; C to 1 Ir (×5)"}, "after": {"eV_against_the_top_on_the_structures_mesh": -0.83, "parting_Ir1–C14_Å": 3.46, "bonded": "Ir to 5 Ir; C to 1 Ir (×4)"}}, "at_the_top": {"bonds_to_the_slab_Å": {"Ir1–Ir(s)": [2.63, 2.69, 2.75], "C5–Ir(s)": [2.23], "C7–Ir(s)": [2.24], "C10–Ir(s)": [2.03], "C12–Ir(s)": [2.15], "C14–Ir(s)": [2.0]}, "own_bonds_Å": {"Ir1–C2": 2.18, "C2–C5": 1.48, "C5–C7": 1.42, "Ir1–C10": 2.06, "C10–O11": 1.18, "Ir1–C12": 1.98, "C12–O13": 1.18, "Ir1–C14": 2.28, "C14–O15": 1.17}, "bader_charge_e": -0.15, "bader_charges_e": {"Ir1": 0.41, "C2": -0.1, "C5": -0.07, "C7": -0.12, "C10": 0.83, "O11": -1.04, "C12": 0.82, "O13": -1.05, "C14": 0.87, "O15": -1.04}, "work_function_eV": {"the_layer_alone": 6.82, "with_it": 6.29}, "wavenumbers_cm-1": "73i 66 76 89 103 112 120 128 150 180 215 226 246 285 329 344 358 371 396 419 434 450 472 486 564 739 786 904 950 966 1010 1078 1189 1221 1360 1418 1447 1819 1826 1852 2969 3017 3035 3055 3109", "to_the_nearest_spectators_Å": ["H8–O(l) 2.46", "O13–O(l) 2.90", "C10–O(l) 3.10"], "structure_Å": "Ir1 0.00 0.00 0.87; C2 -0.50 -1.38 2.48; H3 -0.48 -0.75 3.39; H4 0.28 -2.14 2.52; C5 -1.83 -1.96 2.21; H6 -2.71 -1.37 2.46; C7 -2.00 -3.36 2.05; H8 -1.15 -4.01 2.29; H9 -2.99 -3.79 2.23; C10 -1.65 0.93 1.69; O11 -1.96 1.40 2.73; C12 1.83 -0.57 1.35; O13 2.51 -0.99 2.22; C14 0.90 2.08 1.10; O15 0.86 2.61 2.14; Ir(s) -0.33 0.69 -1.65; Ir(s) 2.23 -0.22 -0.73; Ir(s) -2.51 0.32 -0.04; Ir(s) -1.94 -2.41 0.02; Ir(s) 1.60 2.43 -0.75; O(l) -0.95 -6.27 1.35; O(l) 4.90 0.34 1.26; O(l) -4.40 -0.12 0.73"}}, "notes": ["On the clean face's lowest proposed path DFT found no saddle, as it only falls towards the products, so there is no top to compare.", "Where a top lies below the reactants or the products, the barrier is only the rise to the higher of those.", "In RPBE the reactant lies above the free molecule at this structure, so barriers and rates from that state mean little there."], "doubts": ["Some of these results are doubtful; see the notes after them."], "notes_on_the_results": {"doubts": ["In rev-vdW-DF2 1 of 6 starts of Ir(CH2CHCH2)(CO)3* didn't stay as they were. The lowest of those became Ir(CH2CHCH2)(CO)2* + CO*, 1.41 eV below the given state, which may be short-lived.", "On PET-MAD 10 of 56 starts of Ir(CH2CHCH2)(CO)3* broke up, so it may split where it reaches the slab, as most of those starts put it in a ready hole in the layer. Its state is only the lowest that stayed whole.", "In rev-vdW-DF2 2 of 6 starts of Ir(CH2CHCH2)(CO)3* on the clean face didn't stay as they were. The lowest of those became Ir(CH2CHCH2)(CO)* + 2 CO*, 1.50 eV below the given state, which may be short-lived.", "On PET-MAD 45 of 112 starts of Ir(CH2CHCH2)(CO)3* on the clean face broke up, so it may split as it lands. Its state is only the lowest that stayed whole."]}, "run_times": ["a search for a fragment's layers with the learned potential PET-MAD (158 atoms): 4,424 s on 16 vCPUs (AMD EPYC).", "anneals by molecular dynamics, and relaxations with a learned potential, and not DFT (134 atoms): 85 s on one shared H100.", "relaxations with a learned potential, and not DFT (134 atoms): 1 s on one shared H100.", "rev-vdW-DF2 relaxation of a slab in our DFT code, 4 runs (134 atoms): 183 to 268 s each on 16 vCPUs (AMD EPYC, Intel Xeon).", "rev-vdW-DF2 single point on a slab in our DFT code, with a search for lower electronic states, 3 runs (134 to 149 atoms): 117 to 726 s each on 16 vCPUs (AMD EPYC, Intel Xeon).", "a search for a fragment's poses with the learned potential PET-MAD (135 atoms): 3,996 s on 16 vCPUs (Intel Xeon).", "a search for a step's saddles with the learned potential PET-MAD, 2 runs (135 to 149 atoms): 2,370 to 2,455 s each on 16 vCPUs (AMD EPYC).", "a search for a fragment's poses among spectators with the learned potential PET-MAD (149 atoms): 1,717 s on 16 vCPUs (Intel Xeon).", "rev-vdW-DF2 search for a saddle and its ends in our DFT code, with the learned potential PET-MAD choosing the steps (149 atoms): 3,722 s on 16 vCPUs (AMD EPYC).", "r²SCAN+rVV10 single point on a slab in our DFT code, with a search for lower electronic states, 2 runs (134 to 149 atoms): 331 to 521 s each on 16 vCPUs (AMD EPYC, Intel Xeon).", "optB88-vdW single point on a slab in our DFT code, with a search for lower electronic states, 2 runs (134 to 149 atoms): 151 to 153 s each on 16 vCPUs (Intel Xeon).", "RPBE single point on a slab in our DFT code, with a search for lower electronic states, 2 runs (134 to 149 atoms): 94 to 170 s each on 16 vCPUs (AMD EPYC, Intel Xeon).", "rev-vdW-DF2 force constants of an adsorbate by finite differences in our DFT code, 3 runs (149 atoms): 1,363 to 1,932 s each on 16 vCPUs (AMD EPYC, Intel Xeon)."]}